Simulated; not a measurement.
{"formula": "K3TlBr4", "space_group": "I4/mmm", "property": "band gap", "method": {"name": "HSE06, without phonons or spin–orbit coupling, but for the values that name the coupling", "program": "dft", "known_error": "In our tests on ten halides of Tl or Pb, HSE06 without spin–orbit coupling missed the measured gap by 0.3 eV on average, either way."}, "notes": ["The change that spin–orbit coupling makes to the gap is from HSE06 made self-consistent with it.", "In our tests on five halides of Tl or Pb, HSE06's gap with the coupling was 0.4 to 1.0 eV narrower than the measured one.", "Coordinates of k are in the reciprocal axes of the conventional cell."], "values": {"band_gap_eV": 3.97, "gap_type": "indirect, but nearly direct", "valence_top_at": "zone-boundary point k = (0.5, 0.5, 0.5)", "conduction_bottom_at": "zone-boundary point k = (0.5, 0.5, 0)", "least_direct_gap_eV": 3.98, "least_direct_gap_at": "zone-boundary point k = (0.5, 0.5, 0)", "band_gap_with_spin_orbit_eV": 3.41, "gap_type_with_spin_orbit": "direct, or nearly so", "least_direct_gap_with_spin_orbit_eV": 3.41}, "structure": {"cell": {"a": 6.555, "c": 13.122}, "sites": [["K", "2a", 0, 0, 0], ["K", "4d", 0, 0.5, 0.25], ["Tl", "2b", 0, 0, 0.5], ["Br", "4c", 0, 0.5, 0], ["Br", "4e", 0, 0, 0.2472]], "relaxed_in": "r²SCAN+rVV10", "starting_structure": "a calculated one from the Alexandria database"}, "ground_state": {"method": "r²SCAN+rVV10", "program": "dft", "energy_above_hull_meV_per_atom": 7, "band_gap_eV": 3.56, "band_gap_with_spin_orbit_eV": 2.99, "magnetic_order": "none"}, "notes_on_the_results": {"notes": ["At their nearest, the two edges' k-points lie 0.24 Å⁻¹ apart."]}, "run_times": {"this_property": ["HSE06 single point with band energies, 2 runs (8 atoms, 16 k-points): 5 s (bands at 1 k-point) and 11 s (bands at 2 k-points) on 16 vCPUs.", "HSE06+SOC single point with band energies (8 atoms, 16 k-points, bands at 1 k-point): 37 s on 16 vCPUs (Intel Xeon).", "Together these used 14 vCPU-minutes."]}}